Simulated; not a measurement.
{"formula": "Cr3H9S2O15", "space_group": "P1", "property": "refractive index and optical absorption", "method": {"name": "r²SCAN+U+rVV10 by independent particles, moved to HSE06's gap, without excitons, local fields, phonons or spin–orbit coupling", "program": "dft", "known_error": "We have no test on magnets, and in our tests on 54 other crystals with direct gaps over 1.2 eV, it missed the refractive index measured below the gap by 3% on average."}, "notes": ["In a magnet one shift for all transitions is crude, and those within an ion's own shell, which colour many such crystals, are missing. Local fields would lower the index and the absorption most for light polarised perpendicular to its layers. In our tests on four layered semiconductors, that index less the one within the layers was 0.2 to 0.6 too high, so a large birefringence may be half the real one, and a small one many times too small or of the wrong sign.", "The onsets share the error of HSE06's gap. In our tests on 44 magnetic insulators of 3d metals, HSE06 missed the measured gap, mostly an edge of absorption, by 0.7 eV on average, and was usually too wide.", "The remaining notes are on the crystal's structure and ground state.", "In our tests on oxides, the gap in r²SCAN with a U missed measured ones by 0.5 eV on average, and was about as often too wide as too narrow.", "r²SCAN+U+rVV10 can choose the wrong magnetic order, or give one to a crystal that really has none."], "values": {"refractive_index_at_long_wavelengths": 1.73, "electronic_permittivity": 2.99, "refractive_index_at_589_nm": 1.75, "refractive_index_at_589_nm_by_polarisation": {"at 26° from c": 1.73, "nearly perpendicular to the ac plane": 1.75, "at 53° from a": 1.76}, "birefringence_at_long_wavelengths": 0.029, "birefringence_at_589_nm": 0.032, "abbe_number": 50, "onset_of_direct_absorption_at_1_per_μm_eV": 5.24, "onset_above_band_gap_eV": 0.39, "onset_of_direct_absorption_at_10_per_μm_eV": 6.14, "direct_absorption_at_589_nm_per_μm": 0, "efficiency_of_an_ideal_solar_cell_0.5_μm_thick_by_direct_absorption_percent": 0.0}, "structure": {"cell": {"a": 6.951, "b": 6.97, "c": 6.973, "alpha": 62.8, "beta": 62.34, "gamma": 62.79}, "sites": [["Cr", "1a", 0, 0, 0], ["Cr", "1a", 0.0006, 0.5027, 0.4945], ["Cr", "1a", 0.4969, 0.0075, 0.4958], ["H", "1a", 0.1453, 0.9274, 0.461], ["H", "1a", 0.2846, 0.692, 0.1857], ["H", "1a", 0.3068, 0.7173, 0.8047], ["H", "1a", 0.3065, 0.3071, 0.214], ["H", "1a", 0.6869, 0.6995, 0.7833], ["H", "1a", 0.7055, 0.28, 0.2026], ["H", "1a", 0.7143, 0.3037, 0.8091], ["H", "1a", 0.8895, 0.9018, 0.5645], ["H", "1a", 0.9377, 0.098, 0.6067], ["S", "1a", 0.306, 0.314, 0.8031], ["S", "1a", 0.6848, 0.6957, 0.1933], ["O", "1a", 0.1185, 0.7377, 0.2338], ["O", "1a", 0.1634, 0.1743, 0.9976], ["O", "1a", 0.1657, 0.5077, 0.6622], ["O", "1a", 0.2604, 0.2664, 0.3789], ["O", "1a", 0.2689, 0.8807, 0.766], ["O", "1a", 0.3934, 0.4024, 0.8901], ["O", "1a", 0.503, 0.1749, 0.6602], ["O", "1a", 0.486, 0.8372, 0.3352], ["O", "1a", 0.5995, 0.6065, 0.1055], ["O", "1a", 0.7249, 0.1258, 0.2222], ["O", "1a", 0.7463, 0.7522, 0.617], ["O", "1a", 0.8225, 0.5047, 0.3365], ["O", "1a", 0.8274, 0.8355, -0.0011], ["O", "1a", 0.8812, 0.2523, 0.7489], ["O", "1a", 0.9819, 0.0088, 0.5025]], "relaxed_in": "r²SCAN+U+rVV10 (U = 1 eV on Cr)", "starting_structure": "a guess, made by putting other elements into another crystal's structure, and relaxing or resizing it with learned potentials"}, "ground_state": {"method": "r²SCAN+U+rVV10", "program": "dft", "energy_above_hull_meV_per_atom": 0, "magnetic_order": "antiferromagnetic"}, "notes_on_the_results": {"notes": ["Every transition is moved up by 1.63 eV, which makes the least direct gap 4.85 eV, as in HSE06. That is also its band gap.", "The transition across r²SCAN+U+rVV10's least direct gap is forbidden or nearly so: its Kane energy 2|p|²/m is under 0.01 eV. No transition at that point up to 3.0 eV higher has a mean Kane energy of 1 eV.", "Direct absorption that is under 1 per μm, but can still matter in a thick piece, begins at the least direct gap of 4.85 eV.", "Some polarisation reaches 1 per μm at 4.93 eV, and at 5.66 eV all of them do, a spread of 0.73 eV. The first polarisation lies at 45° from a and the last at 31° from a, 76° apart. In between, the strongest absorption falls back to 0.71 per μm, at 5.08 eV.", "Up to 12 eV, the mean ε₂, smoothed by 0.1 eV, has peaks of 1.7 at 7.1 eV and 2.9 at 8.6 eV."]}, "run_times": {"this_property": ["HSE06 single point with band energies (58 atoms, 12 k-points, bands at 6 k-points, spin-polarised): 3.4 min on 16 vCPUs (Intel Xeon).", "r²SCAN+U+rVV10 single point with independent-particle optics (58 atoms, 90 k-points, 313 bands, k·p interpolation between the k-points, spin-polarised): 9.4 min on 16 vCPUs (Intel Xeon).", "r²SCAN+U+rVV10 single point with independent-particle optics (58 atoms, 90 k-points, 1 k-point for the optics, 109 empty bands, spin-polarised): 8.9 min on 16 vCPUs (Intel Xeon).", "Together these used 5.8 vCPU-hours."]}}